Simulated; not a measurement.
{"formula": "CaFeSi2O6", "space_group": "C2/c", "property": "the elastic constants, and the bulk, shear and Young's moduli, in a hybrid", "method": {"name": "small strains in a hybrid, starting from the crystal as relaxed in r²SCAN0", "program": "dft", "run_in": "r²SCAN0", "as_run": ["The DFT code strained the relaxed crystal in r²SCAN0. Its stresses aren't corrected for its coarse k-mesh, since r²SCAN may not hold this insulator's state."], "by_quantity": ["bulk modulus: r²SCAN0, Hill's mean"], "in_general": "The crystal is strained slightly along each independent direction, in the hybrid that relaxed it and its own magnetic order. Each cell's atoms are relaxed on a coarse k-mesh, and r²SCAN's change of stress on a fine one corrects for that, except in a magnetic or correlated insulator, or where a strain nearly closes r²SCAN's gap. The moduli are Hill's means at 0 K. The DFT code relaxes the crystal and each strained cell's atoms, and gives the stresses. Our own scripts combine them and fit the constants."}, "caution": "Some of these results are doubtful; see the notes after them.", "values": {"bulk_modulus_in_GPa": 122, "shear_modulus_in_GPa": 54, "Young's_modulus_in_GPa": 142}, "structure": {"cell": {"a": 9.795, "b": 8.988, "c": 5.227, "beta": 104.7}, "sites": [["Ca", "4e", 0, 0.2001, 0.25], ["Fe", "4e", 0, 0.591, 0.25], ["Si", "8f", 0.2119, 0.0925, 0.7661], ["O", "8f", 0.12, 0.409, 0.154], ["O", "8f", 0.1362, 0.246, 0.6769], ["O", "8f", 0.1502, 0.0189, 0.0054]], "relaxed_in": "r²SCAN0", "starting_structure": "a measured one from the Crystallography Open Database"}, "notes_on_the_results": {"notes": ["The DFT code strained the relaxed crystal in r²SCAN0. Its stresses aren't corrected for its coarse k-mesh, since r²SCAN may not hold this insulator's state.", "Elastic constants in GPa (atoms relaxed under strains of about 1%, x along a and y in the plane of a and b): C₁₁ = 222, C₁₂ = 91.3, C₁₃ = 69.1, C₂₂ = 185, C₂₃ = 69.6, C₃₃ = 279, C₄₄ = 71.7, C₅₅ = 47.5, C₆₆ = 27.8, C₁₅ = 19.0, C₂₅ = 14.5, C₃₅ = 29.2, C₄₆ = −7.3.", "A polycrystal, by Hill's mean: bulk modulus 122 GPa, shear modulus 54.2 GPa, Young's modulus 142 GPa, Poisson's ratio 0.31."]}, "run_times": {"this_calculation": ["r²SCAN0 relaxation in a fixed cell for the elastic constants, 9 runs (40 atoms, 20 k-points, spin-polarised): from 2.0 min (3 steps) to 6.7 min (6 steps) on 16 vCPUs, summing to 37 min."]}}